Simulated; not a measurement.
{"formula": "Rb2Hg2SnI4", "space_group": "I4/mmm", "property": "Mössbauer parameters", "of": {"nucleus": "119Sn"}, "method": {"name": "r²SCAN+rVV10", "program": "dft", "known_error": "In our tests its isomer shifts missed 27 measured ones by 0.12 mm/s on average, and its splittings were typically a quarter off, and too large for tin(II)."}, "notes": ["The parameters are for atoms at rest. Velocities are for the γ ray of 23.87 keV. The splitting has the sign of eQVzz, for the excited level's tabulated quadrupole moment Q of −132 mb (Stone, IAEA, INDC(NDS)-0833, 2021).", "The isomer shift is against CaSnO₃ or SnO₂, from the density at the nucleus by a straight line that is fitted to the measured shifts of 27 sites. How well it ranks similar crystals hasn't been tested.", "Spin–orbit coupling is left out, which can move the gradients at and beside Hg, Sn and I. In our tests it moved some heavy elements' by next to nothing, and Bi's in Bi₂Se₃ by over half."], "caution": "The crystal's structure or ground state is in some doubt; see the notes after the results.", "structure": {"cell": {"a": 8.913, "c": 8.788}, "sites": [["Rb", "4d", 0, 0.5, 0.25], ["Hg", "4e", 0, 0, 0.3319], ["Sn", "2a", 0, 0, 0], ["I", "8h", 0.2461, 0.2461, 0]], "relaxed_in": "r²SCAN+rVV10", "starting_structure": "a calculated one from the Alexandria database"}, "values": {"sites": {"Sn": {"isomer_shift_mm_per_s": 3.51, "quadrupole_splitting_mm_per_s": 1.03, "Vzz_1e21_V_per_m2": -12.4, "asymmetry": 0, "Vzz_axis": "along c (towards a neighbouring Hg)"}}}, "ground_state": {"method": "r²SCAN+rVV10", "program": "dft", "energy_above_hull_meV_per_atom": 40, "magnetic_order": "none"}, "notes_on_the_results": {"notes": ["By Löwdin's projections, Sn's valence shell holds 1.91 s and 2.13 p electrons, of which the p orbital along the axis of Vzz holds 0.92 electrons, and the two across it 0.61 each on average. These counts move charge from anions to cations, so they compare only between sites with like neighbours, and to about 0.03 electron. In our tests such counts followed large changes of a gradient, but not always those of about 10%. In a few test crystals an s electron was worth about +3.6 mm/s of shift, and a p electron −0.4.", "The remaining notes are on the crystal's structure and ground state.", "The ground state's bands, in r²SCAN+rVV10, touch or overlap only slightly, and that functional can close a real gap."]}, "run_times": {"this_property": ["r²SCAN+rVV10 single point with electric field gradients, 2 runs (9 atoms): 12 s (500 k-points) and 22 s (1,215 k-points) on 16 vCPUs (Intel Xeon).", "r²SCAN+rVV10 single point (9 atoms, 256 k-points): 37 s on 4 vCPUs (Intel Xeon).", "Together these used 12 vCPU-minutes."]}}